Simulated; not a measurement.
{"material": "amorphous Hf₆₆Ba₁₈Al₁₆ oxide", "nominal_atomic_percent": {"Al": 5.84, "Ba": 6.57, "Hf": 24.09, "O": 63.5}, "how_its_cells_were_made": "The learned potential PET-MAD-S 1.6 cooled 6 melts of about 101 atoms (starting temperature 4300 to 4500 K) at 95 to 99 K/ps, with its pressure corrected to DFT's, to 45% of their starting temperature, and then to 300 K in a few ps. VASP, in r²SCAN+rVV10 without spin, then relaxed each glass's atoms and volume at 0 K. Springs kept the hot anions from pairing. So fast a quench leaves more disorder than a real glass has, and the composition may really crystallise or unmix.", "cell": "Number 1 of 6. One cell's values scatter about the glass's.", "atoms_in_the_cell": {"Al": 6, "Ba": 7, "Hf": 24, "O": 64}, "structure": {"method": "A learned potential's quench, last relaxed in r²SCAN+rVV10 by our DFT code.", "cubic_cell_side_angstrom": 11.144, "positions_angstrom": {"Al": [[2.5, 3.25, 7.11], [10.02, 7.81, 1.78], [6.39, 10.15, 6.92], [4.44, 1.81, 1.64], [1.98, 5.2, 4.69], [3.2, 1.89, 10.34]], "Ba": [[1.32, 4.73, 1.28], [1.44, 10.84, 6.99], [2.23, 10.11, 2.17], [6.71, 2.13, 4.05], [8.06, 10.54, 2.13], [10.98, 0.62, 10.64], [4.12, 8.29, 5.69]], "Hf": [[9.04, 3.79, 1.03], [4.42, 5.42, 3.19], [8.94, 10.76, 6.02], [10.52, 1.43, 3.26], [1.13, 7.81, 8.88], [7.71, 3.49, 8.66], [6.54, 6.72, 8.53], [4.34, 9.35, 9.2], [3.69, 7.09, 0.28], [2.36, 2.32, 4.16], [9.25, 6.65, 10.37], [4.82, 1.39, 7.48], [5.77, 4.31, 0.22], [9.82, 5.04, 4.4], [7.84, 9.5, 9.6], [10.66, 2.66, 6.41], [6.53, 1.09, 10.66], [7.03, 7.43, 1.27], [9.68, 6.56, 7.28], [0.38, 3.98, 9.11], [7.65, 7.49, 4.68], [6.2, 5.09, 5.82], [3.8, 5.26, 8.87], [0.35, 8.13, 4.82]], "O": [[7.5, 6.72, 6.66], [7.83, 5.24, 4.5], [4.03, 3.34, 8.08], [3.02, 1.1, 0.76], [6.02, 4.79, 9.35], [7.11, 3.64, 6.79], [8.98, 2.11, 2.03], [3.08, 6.65, 2.1], [1.03, 2.46, 7.77], [10.24, 4.77, 6.52], [4.85, 2.47, 10.86], [8.34, 5.52, 8.78], [11.12, 8.48, 2.89], [10.84, 6.04, 9.09], [5.83, 6.73, 4.23], [9.71, 3.11, 8.42], [0.47, 9.5, 9.48], [6.03, 8.89, 1.83], [4.65, 10.44, 7.34], [10.86, 11.14, 1.96], [3.27, 1.84, 6.16], [2.73, 4.22, 3.39], [4.7, 7.19, 9.55], [6.45, 1.83, 8.74], [6.05, 1.01, 1.48], [6.16, 8.69, 8.1], [3.91, 4.95, 10.86], [5.48, 6.11, 1.33], [3.36, 6.16, 4.87], [5.1, 4.05, 4.65], [3.84, 1.36, 3.28], [2.8, 8.59, 8.08], [10.0, 0.91, 6.99], [5.98, 10.35, 10.07], [10.46, 3.81, 10.87], [9.96, 4.79, 2.45], [0.68, 1.32, 4.98], [7.18, 9.31, 5.45], [8.87, 0.49, 4.27], [0.54, 6.05, 4.29], [8.91, 8.5, 0.48], [2.01, 4.86, 8.03], [1.6, 3.77, 5.63], [10.67, 6.69, 0.62], [9.8, 3.04, 4.61], [5.06, 3.6, 2.02], [3.56, 0.7, 9.06], [9.56, 7.06, 5.24], [1.78, 2.98, 10.21], [0.35, 7.51, 6.99], [8.34, 0.06, 10.62], [8.47, 7.57, 2.79], [7.93, 5.46, 0.52], [1.97, 9.21, 4.83], [10.39, 9.58, 5.67], [3.46, 9.03, 11.02], [6.34, 0.69, 6.21], [7.5, 3.02, 10.83], [1.0, 2.43, 2.66], [2.19, 6.59, 10.16], [7.94, 10.41, 7.82], [9.09, 8.0, 8.76], [5.01, 5.98, 7.27], [7.13, 7.57, 10.34]]}}, "density": {"method": "The volume that VASP's r²SCAN+rVV10 gave after the learned potential's quench.", "known_error": "It was 4% from the measured density (root mean square) in 45 oxide glasses and dense films.", "g_per_cm3": 7.72}, "thermal_conductivity": {"method": "Calculated by the harmonic theory of Allen and Feldman, in r²SCAN+rVV10 without spin, by our plane-wave PAW DFT code. That relaxed the cell's atoms again at its volume, to 0.003 eV/Å, and found its force constants by perturbation theory, at 500 eV and Γ. They were interpolated to 4×4×4 wavevectors, with the long-ranged forces of the Born charges. A mode's diffusivity sums its couplings to the others by the heat flux, and we gave that sum's delta function a Gaussian's standard deviation of 1.1 meV, which is four spacings of the lower half of the modes. The modes have Bose–Einstein statistics, and the structure is frozen at every temperature. Anharmonicity, the long free paths of sound waves, any electrons' heat and a film's interfaces are left out.", "known_error": "It usually reads low, and it failed its check on films. For about 55 bulk oxide glasses at room temperature, it gave a median 0.8 of the measured value, and 0.65 to 1.1 for eight in ten. About a quarter of those were measured as diffusivities, which we multiplied by our own heat capacities. For 19 oxide and nitride films the median was 0.8 too, but that range was 0.5 to 1.6, and it predicted the changes between one laboratory's films no better than assuming none. In–Zn and In–Ga–Zn oxides read 0.45 to 0.75, and no oxide of Hf or Zr could be checked. Other temperatures are nearly unchecked, and the cold values can be much lower still, as Si₃N₄'s was at 100 K.", "at_300_k_w_per_m_k": 0.676, "along_x_y_and_z_at_300_k_w_per_m_k": [0.673, 0.636, 0.717], "by_temperature_w_per_m_k": {"100 K": 0.345, "150 K": 0.465, "200 K": 0.558, "250 K": 0.626, "300 K": 0.676, "400 K": 0.738, "500 K": 0.774, "600 K": 0.795}}, "dielectric_response": {"method": "Perturbation theory in r²SCAN+rVV10 by our DFT code, on a shifted 2×2×2 mesh, with the ions' part from the harmonic modes at Γ. One soft mode can dominate that part in a cell.", "known_error": "These weren't themselves checked against measurements. In 356 oxide cells both constants were a median 2% above those of a method in VASP, whose static constant erred by about 25% against measured oxides. That one was 1.6 to 1.8 times too high for five of nine films with much La or Zr, and only 0.4 to 0.6 of the four highest measured constants, those of Nb₂O₅, SrTa₂O₆, LaLuO₃ and a bismuth borate.", "electronic_dielectric_constant": 3.87, "static_dielectric_constant": 16.2, "mean_born_charges_e": {"Al": 2.8, "Ba": 2.81, "Hf": 4.71, "O": -2.34}}, "run_times": ["r²SCAN+rVV10 relaxation, perturbation theory with a field and Allen–Feldman sums in our DFT code (101 atoms): 835 s on 16 vCPUs (AMD EPYC)."]}